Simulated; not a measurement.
{"material": "monolayer GaSe on W(110)", "family": "contacts to monolayer semiconductors", "design": {"channel": "GaSe", "contact": "W", "face": null}, "system": "monolayer GaSe on W(110)", "channel": "GaSe", "contact": "W", "contact_structure": "bcc", "contact_face": "(110)", "method": "One unstrained sheet on a slab of the contact, relaxed in r²SCAN+rVV10 by our DFT code, with 0.1 eV of Gaussian smearing, from a structure that the learned potential PET-MAD had chosen and relaxed. The free sheet's HSE06 band edges, with spin–orbit shifts from r²SCAN in VASP, are placed by the electrostatic potential at the sheet's innermost atoms. The values are the cells' weighted mean.", "check_against_measurements": {"summary": "Against published spectra of 18 monolayers on clean conductors (such as those of Bruix et al.), hole barriers were 0.20 eV off (root mean square, and 0.64 at worst), and the change from one channel to another 0.13 eV off, while three monolayer transistors' electron barriers (Xing et al. and Liu et al.) were 0.16 to 0.63 eV under the calculated ones. The change from one contact to another is much less sure: in those spectra it was 0.23 eV off, no better than predicting no change (0.20), and in devices, mostly of thicker flakes that were calculated as one sheet, it was 0.34 eV off against 0.42, a gain that rests on one laboratory's series, with only 5 of 14 large calculated changes measured at half their size or more. One more measured contact gave no result, as its relaxation didn't settle. A later comparison, with one spectrum each of MoSSe, WSSe, PtTe₂, phosphorene, arsenene and PbI₂ (such as that of Sakano et al.), was worse: their hole barriers were 0.38 eV off (0.73 for phosphorene), and a change of channel 0.41 eV, against 0.73 for predicting none. Beyond those, only the dichalcogenides of Mo and W, PtSe₂, InSe and GaSe were compared. The other properties, the metallic compounds and most of the other contacts weren't.", "properties": {"electron barrier": {"bar": "missed, with an error of 0.23 eV in a change of contact in spectra, against 0.20 for predicting no change, though it met the bar in devices and, over all the spectra, for a change of channel", "least_change_taken_as_resolved": "0.45 eV"}, "hole barrier": {"bar": "missed, with an error of 0.23 eV in a change of contact in spectra, against 0.20 for predicting no change, though it met the bar in devices and, over all the spectra, for a change of channel", "least_change_taken_as_resolved": "0.45 eV"}}, "failed": {"a barrier's change between two contacts, against spectra": "an error in a change of 0.23 eV, against a bar of 0.40 and 0.20 for predicting no change, though it beat that against devices"}}, "limits": "This is an ideal, clean and static contact to an undoped sheet, unlike a metal that is evaporated straight onto one. The free sheet's edges are moved rigidly, which leaves out the contact's screening of the gap and the mixing of their states. Barriers read from transistors can be far lower. Only pure Fe, Co and Ni have spin, and no charge density wave is looked for, though a contact's free top layer can relax into one. The sheet can shift one thin slab's work function by up to about 0.3 eV.", "caution": "Some of these results are doubtful; see the notes after them.", "definitions": "The electron barrier is the sheet's conduction edge less the Fermi level, and the hole barrier the Fermi level less its valence edge. The spacing is between the two facing planes of atoms. The work of separation parts the two without letting either relax.", "free_sheet": {"structure": "GaSe type", "lattice_A": [3.75, 3.75], "ionisation_energy_eV": 6.312, "electron_affinity_eV": 3.324}, "values": {"electron_barrier_eV": 1.325, "hole_barrier_eV": 1.663, "work_function_of_slab_underside_eV": 4.996, "vacuum_level_change_on_adding_sheet_eV": -0.316, "rigid_work_of_separation_J_per_m2": 2.191, "spacing_between_outer_planes_A": 2.387}, "cells": [{"contact_thickness": "4 planes", "contact_strains": [0.0274, -0.0213], "area_A2": 85.26, "weight": 0.5, "values": {"electron_barrier_eV": 1.327, "hole_barrier_eV": 1.661, "work_function_of_slab_underside_eV": 5.018, "vacuum_level_change_on_adding_sheet_eV": -0.336, "rigid_work_of_separation_J_per_m2": 2.223, "spacing_between_outer_planes_A": 2.386}, "largest_force_eV_per_A": 0.038, "structure_from_learned_potential": {"cell_A": [[-0.0, 6.496, 0.0], [-13.126, -3.248, 0.0], [0.0, 0.0, 28.044]], "symbols": ["Ga", "Ga", "Se", "Se", "Ga", "Ga", "Se", "Se", "Ga", "Ga", "Se", "Se", "Ga", "Ga", "Se", "Se", "Ga", "Ga", "Se", "Se", "Ga", "Ga", "Se", "Se", "Ga", "Ga", "Se", "Se", "W", "W", "W", "W", "W", "W", "W", "W", "W", "W", "W", "W", "W", "W", "W", "W", "W", "W", "W", "W", "W", "W", "W", "W", "W", "W", "W", "W", "W", "W", "W", "W", "W", "W", "W", "W", "W", "W", "W", "W", "W", "W", "W", "W", "W", "W", "W", "W"], "positions_A": [[-23.415, 2.344, 19.824], [-23.452, 2.5, 17.299], [-23.506, 4.512, 20.987], [-23.401, 4.756, 16.154], [-19.717, 2.366, 19.797], [-19.682, 1.541, 17.437], [-19.714, 4.508, 21.038], [-19.694, 4.42, 16.212], [-21.593, 5.595, 19.847], [-21.279, 5.882, 17.393], [-21.597, 7.766, 21.044], [-21.742, 8.087, 15.558], [-16.011, 2.34, 19.818], [-15.909, 2.502, 17.293], [-15.921, 4.51, 20.982], [-15.973, 4.76, 16.152], [-17.835, 5.592, 19.846], [-18.106, 5.876, 17.39], [-17.831, 7.765, 21.039], [-17.622, 8.093, 15.552], [-12.234, 2.359, 19.81], [-12.155, 2.53, 17.334], [-12.2, 4.524, 20.973], [-12.248, 4.654, 15.973], [-14.063, 5.609, 19.816], [-14.1, 5.782, 17.339], [-14.098, 7.774, 20.973], [-13.99, 7.898, 15.959], [-2.175, 4.879, 13.602], [-13.131, 0.048, 13.58], [-4.378, 3.248, 13.54], [-2.217, 1.616, 13.624], [0.002, 0.045, 13.579], [-8.749, 3.248, 13.54], [-6.564, 1.605, 13.66], [-4.377, 0.013, 13.534], [-10.91, 1.616, 13.623], [-8.75, 0.012, 13.536], [-6.564, -1.637, 13.596], [-10.957, -1.618, 13.603], [-2.188, 0.0, 11.394], [-13.126, 1.624, 11.394], [-4.375, 4.872, 11.394], [-2.188, 3.248, 11.394], [-13.126, -1.624, 11.394], [-8.751, -1.624, 11.394], [-6.563, 3.248, 11.394], [-4.375, 1.624, 11.394], [-10.938, 3.248, 11.394], [-8.751, 1.624, 11.394], [-6.563, 0.0, 11.394], [-10.938, 0.0, 11.394], [-2.188, 1.624, 9.155], [-13.126, 3.248, 9.155], [-4.375, 0.0, 9.155], [-2.188, 4.872, 9.155], [-13.126, 0.0, 9.155], [-8.751, 0.0, 9.155], [-6.563, 4.872, 9.155], [-4.375, 3.248, 9.155], [-10.938, -1.624, 9.155], [-8.751, 3.248, 9.155], [-6.563, 1.624, 9.155], [-10.938, 1.624, 9.155], [-2.188, 3.248, 7.0], [-13.126, -1.624, 7.0], [-4.375, 1.624, 7.0], [-2.188, 0.0, 7.0], [-13.126, 1.624, 7.0], [-8.751, 1.624, 7.0], [-6.563, 0.0, 7.0], [-4.375, 4.872, 7.0], [-10.938, 0.0, 7.0], [-8.751, -1.624, 7.0], [-6.563, 3.248, 7.0], [-10.938, 3.248, 7.0]]}, "structure_after_dft": {"cell_A": [[-0.0, 6.496, 0.0], [-13.126, -3.248, 0.0], [0.0, 0.0, 28.044]], "symbols": ["Ga", "Ga", "Se", "Se", "Ga", "Ga", "Se", "Se", "Ga", "Ga", "Se", "Se", "Ga", "Ga", "Se", "Se", "Ga", "Ga", "Se", "Se", "Ga", "Ga", "Se", "Se", "Ga", "Ga", "Se", "Se", "W", "W", "W", "W", "W", "W", "W", "W", "W", "W", "W", "W", "W", "W", "W", "W", "W", "W", "W", "W", "W", "W", "W", "W", "W", "W", "W", "W", "W", "W", "W", "W", "W", "W", "W", "W", "W", "W", "W", "W", "W", "W", "W", "W", "W", "W", "W", "W"], "positions_A": [[-23.381, 2.369, 19.854], [-23.362, 2.569, 17.381], [-23.509, 4.536, 20.991], [-23.42, 4.796, 16.2], [-19.702, 2.369, 19.805], [-19.692, 1.38, 17.543], [-19.7, 4.494, 21.043], [-19.694, 4.32, 16.286], [-21.582, 5.55, 19.835], [-21.302, 5.831, 17.398], [-21.583, 7.741, 21.026], [-21.891, 8.13, 15.448], [-16.02, 2.37, 19.855], [-16.026, 2.577, 17.385], [-15.89, 4.538, 20.991], [-15.972, 4.801, 16.199], [-17.817, 5.549, 19.834], [-18.098, 5.84, 17.399], [-17.82, 7.742, 21.024], [-17.477, 8.137, 15.437], [-12.231, 2.391, 19.812], [-12.171, 2.559, 17.36], [-12.182, 4.552, 20.952], [-12.186, 4.726, 16.077], [-14.041, 5.639, 19.811], [-14.094, 5.807, 17.359], [-14.092, 7.8, 20.952], [-14.079, 7.978, 16.085], [-2.182, 4.867, 13.639], [-13.128, 0.021, 13.556], [-4.401, 3.211, 13.506], [-2.193, 1.608, 13.607], [0.001, 0.022, 13.558], [-8.726, 3.213, 13.508], [-6.563, 1.582, 13.665], [-4.383, 0.026, 13.495], [-10.932, 1.608, 13.606], [-8.744, 0.023, 13.497], [-6.563, -1.637, 13.633], [-10.944, -1.628, 13.636], [-2.188, 0.0, 11.383], [-13.126, 1.624, 11.383], [-4.375, 4.872, 11.383], [-2.188, 3.248, 11.383], [-13.126, -1.624, 11.383], [-8.751, -1.624, 11.383], [-6.563, 3.248, 11.383], [-4.375, 1.624, 11.383], [-10.938, 3.248, 11.383], [-8.751, 1.624, 11.383], [-6.563, 0.0, 11.383], [-10.938, 0.0, 11.383], [-2.188, 1.624, 9.144], [-13.126, 3.248, 9.144], [-4.375, 0.0, 9.144], [-2.188, 4.872, 9.144], [-13.126, 0.0, 9.144], [-8.751, 0.0, 9.144], [-6.563, 4.872, 9.144], [-4.375, 3.248, 9.144], [-10.938, -1.624, 9.144], [-8.751, 3.248, 9.144], [-6.563, 1.624, 9.144], [-10.938, 1.624, 9.144], [-2.188, 3.248, 6.978], [-13.126, -1.624, 6.978], [-4.375, 1.624, 6.978], [-2.188, 0.0, 6.978], [-13.126, 1.624, 6.978], [-8.751, 1.624, 6.978], [-6.563, 0.0, 6.978], [-4.375, 4.872, 6.978], [-10.938, 0.0, 6.978], [-8.751, -1.624, 6.978], [-6.563, 3.248, 6.978], [-10.938, 3.248, 6.978]]}}, {"contact_thickness": "5 planes", "contact_strains": [0.0274, -0.0213], "area_A2": 85.26, "weight": 0.5, "values": {"electron_barrier_eV": 1.322, "hole_barrier_eV": 1.666, "work_function_of_slab_underside_eV": 4.973, "vacuum_level_change_on_adding_sheet_eV": -0.297, "rigid_work_of_separation_J_per_m2": 2.159, "spacing_between_outer_planes_A": 2.389}, "largest_force_eV_per_A": 0.014, "structure_from_learned_potential": {"cell_A": [[-0.0, 6.496, 0.0], [-13.126, -3.248, 0.0], [0.0, 0.0, 30.296]], "symbols": ["Ga", "Ga", "Se", "Se", "Ga", "Ga", "Se", "Se", "Ga", "Ga", "Se", "Se", "Ga", "Ga", "Se", "Se", "Ga", "Ga", "Se", "Se", "Ga", "Ga", "Se", "Se", "Ga", "Ga", "Se", "Se", "W", "W", "W", "W", "W", "W", "W", "W", "W", "W", "W", "W", "W", "W", "W", "W", "W", "W", "W", "W", "W", "W", "W", "W", "W", "W", "W", "W", "W", "W", "W", "W", "W", "W", "W", "W", "W", "W", "W", "W", "W", "W", "W", "W", "W", "W", "W", "W", "W", "W", "W", "W", "W", "W", "W", "W", "W", "W", "W", "W"], "positions_A": [[-13.833, 3.965, 22.058], [-13.731, 4.127, 19.537], [-13.743, 6.136, 23.221], [-13.791, 6.387, 18.4], [-10.054, 3.984, 22.057], [-9.962, 4.158, 19.582], [-10.021, 6.149, 23.219], [-10.058, 6.282, 18.221], [-11.882, 7.232, 22.057], [-11.915, 7.408, 19.581], [-11.921, 9.398, 23.214], [-11.806, 9.528, 18.215], [-6.288, 3.975, 22.096], [-5.976, 4.258, 19.641], [-6.288, 6.145, 23.296], [-6.427, 6.461, 17.801], [-8.107, 7.217, 22.075], [-8.134, 7.366, 19.55], [-8.2, 9.387, 23.236], [-8.088, 9.624, 18.404], [-2.533, 3.972, 22.089], [-2.806, 4.258, 19.634], [-2.527, 6.146, 23.282], [-2.304, 6.473, 17.789], [-4.414, 7.242, 22.04], [-4.378, 6.416, 19.681], [-4.409, 9.382, 23.284], [-4.389, 9.292, 18.458], [-2.19, 4.871, 15.783], [-13.155, -0.006, 15.87], [-4.377, 3.23, 15.904], [-2.19, 1.64, 15.777], [0.014, 0.008, 15.849], [-8.722, 3.24, 15.869], [-6.562, 1.635, 15.78], [-4.377, -0.012, 15.84], [-10.943, 1.672, 15.822], [-8.77, 0.006, 15.848], [-6.562, -1.624, 15.783], [-10.936, -1.579, 15.821], [-2.188, 0.0, 13.64], [-13.126, 1.624, 13.64], [-4.375, 4.872, 13.64], [-2.188, 3.248, 13.64], [-13.126, -1.624, 13.64], [-8.751, -1.624, 13.64], [-6.563, 3.248, 13.64], [-4.375, 1.624, 13.64], [-10.938, 3.248, 13.64], [-8.751, 1.624, 13.64], [-6.563, 0.0, 13.64], [-10.938, 0.0, 13.64], [-2.188, 1.624, 11.393], [-13.126, 3.248, 11.393], [-4.375, 0.0, 11.393], [-2.188, 4.872, 11.393], [-13.126, 0.0, 11.393], [-8.751, 0.0, 11.393], [-6.563, 4.872, 11.393], [-4.375, 3.248, 11.393], [-10.938, -1.624, 11.393], [-8.751, 3.248, 11.393], [-6.563, 1.624, 11.393], [-10.938, 1.624, 11.393], [-2.188, 3.248, 9.154], [-13.126, -1.624, 9.154], [-4.375, 1.624, 9.154], [-2.188, 0.0, 9.154], [-13.126, 1.624, 9.154], [-8.751, 1.624, 9.154], [-6.563, 0.0, 9.154], [-4.375, 4.872, 9.154], [-10.938, 0.0, 9.154], [-8.751, -1.624, 9.154], [-6.563, 3.248, 9.154], [-10.938, 3.248, 9.154], [-2.188, 4.872, 7.0], [-13.126, 0.0, 7.0], [-4.375, 3.248, 7.0], [-2.188, 1.624, 7.0], [-13.126, -3.248, 7.0], [-8.751, 3.248, 7.0], [-6.563, 1.624, 7.0], [-4.375, 0.0, 7.0], [-10.938, 1.624, 7.0], [-8.751, 0.0, 7.0], [-6.563, -1.624, 7.0], [-10.938, -1.624, 7.0]]}, "structure_after_dft": {"cell_A": [[-0.0, 6.496, 0.0], [-13.126, -3.248, 0.0], [0.0, 0.0, 30.296]], "symbols": ["Ga", "Ga", "Se", "Se", "Ga", "Ga", "Se", "Se", "Ga", "Ga", "Se", "Se", "Ga", "Ga", "Se", "Se", "Ga", "Ga", "Se", "Se", "Ga", "Ga", "Se", "Se", "Ga", "Ga", "Se", "Se", "W", "W", "W", "W", "W", "W", "W", "W", "W", "W", "W", "W", "W", "W", "W", "W", "W", "W", "W", "W", "W", "W", "W", "W", "W", "W", "W", "W", "W", "W", "W", "W", "W", "W", "W", "W", "W", "W", "W", "W", "W", "W", "W", "W", "W", "W", "W", "W", "W", "W", "W", "W", "W", "W", "W", "W", "W", "W", "W", "W"], "positions_A": [[-13.832, 4.02, 22.092], [-13.849, 4.208, 19.622], [-13.701, 6.19, 23.221], [-13.783, 6.427, 18.437], [-10.042, 4.04, 22.046], [-9.986, 4.189, 19.593], [-9.992, 6.201, 23.187], [-9.988, 6.359, 18.317], [-11.85, 7.289, 22.044], [-11.901, 7.437, 19.59], [-11.903, 9.45, 23.185], [-11.905, 9.613, 18.326], [-6.267, 3.96, 22.075], [-5.989, 4.233, 19.638], [-6.265, 6.148, 23.266], [-6.556, 6.503, 17.688], [-8.064, 7.266, 22.091], [-8.042, 7.451, 19.62], [-8.194, 9.435, 23.225], [-8.106, 9.673, 18.437], [-2.504, 3.963, 22.074], [-2.777, 4.24, 19.636], [-2.506, 6.151, 23.266], [-2.197, 6.501, 17.686], [-4.386, 7.277, 22.045], [-4.386, 6.29, 19.78], [-4.384, 9.401, 23.282], [-4.379, 9.226, 18.518], [-2.21, 4.841, 15.747], [-13.134, -0.014, 15.844], [-4.375, 3.212, 15.902], [-2.193, 1.656, 15.739], [0.008, -0.005, 15.87], [-8.743, 3.234, 15.843], [-6.558, 1.655, 15.737], [-4.375, -0.009, 15.865], [-10.942, 1.644, 15.793], [-8.757, -0.005, 15.868], [-6.541, -1.653, 15.749], [-10.935, -1.602, 15.796], [-2.188, 0.0, 13.625], [-13.126, 1.624, 13.625], [-4.375, 4.872, 13.625], [-2.188, 3.248, 13.625], [-13.126, -1.624, 13.625], [-8.751, -1.624, 13.625], [-6.563, 3.248, 13.625], [-4.375, 1.624, 13.625], [-10.938, 3.248, 13.625], [-8.751, 1.624, 13.625], [-6.563, 0.0, 13.625], [-10.938, 0.0, 13.625], [-2.188, 1.624, 11.395], [-13.126, 3.248, 11.395], [-4.375, 0.0, 11.395], [-2.188, 4.872, 11.395], [-13.126, 0.0, 11.395], [-8.751, 0.0, 11.395], [-6.563, 4.872, 11.395], [-4.375, 3.248, 11.395], [-10.938, -1.624, 11.395], [-8.751, 3.248, 11.395], [-6.563, 1.624, 11.395], [-10.938, 1.624, 11.395], [-2.188, 3.248, 9.152], [-13.126, -1.624, 9.152], [-4.375, 1.624, 9.152], [-2.188, 0.0, 9.152], [-13.126, 1.624, 9.152], [-8.751, 1.624, 9.152], [-6.563, 0.0, 9.152], [-4.375, 4.872, 9.152], [-10.938, 0.0, 9.152], [-8.751, -1.624, 9.152], [-6.563, 3.248, 9.152], [-10.938, 3.248, 9.152], [-2.188, 4.872, 6.995], [-13.126, 0.0, 6.995], [-4.375, 3.248, 6.995], [-2.188, 1.624, 6.995], [-13.126, -3.248, 6.995], [-8.751, 3.248, 6.995], [-6.563, 1.624, 6.995], [-4.375, 0.0, 6.995], [-10.938, 1.624, 6.995], [-8.751, 0.0, 6.995], [-6.563, -1.624, 6.995], [-10.938, -1.624, 6.995]]}}], "notes_on_the_results": {"notes": ["in the first cell, the atoms of the sheet's lowest plane lie from 1.86 to 2.71 Å over the contact's top plane, and the barriers are means over places that differ by up to 0.53 eV", "in the second cell, the atoms of the sheet's lowest plane lie from 1.87 to 2.71 Å over the contact's top plane, and the barriers are means over places that differ by up to 0.51 eV", "a bond in the sheet has changed by over 10%, so the barriers only say where the free sheet's edges would lie"]}, "run_times": ["starting structure from the learned potential PET-MAD, 2 runs (76 to 88 atoms): 69 to 90 s each on 16 vCPUs (AMD EPYC).", "r²SCAN+rVV10 relaxation in our DFT code, 2 runs (76 to 88 atoms): 1,115 to 1,660 s each on 16 vCPUs (AMD EPYC).", "r²SCAN+rVV10 single point in our DFT code, 2 runs (76 to 88 atoms): 124 to 255 s each on 60 vCPUs (Intel Xeon).", "r²SCAN+rVV10 single points on the whole and its two parts in our DFT code, 2 runs (76 to 88 atoms): 256 to 339 s each on 16 vCPUs (AMD EPYC, Intel Xeon)."]}